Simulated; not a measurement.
{"formula": "Mg2GeSiN4", "space_group": "Pmn2_1", "property": "lattice thermal conductivity", "of": {"temperature_K": 600}, "method": {"name": "the phonons' Boltzmann equation with three-phonon, four-phonon and isotope scattering, and wave-like tunnelling between branches, on forces from r²SCAN", "program": "The DFT code, phono3py 4.13 and FourPhonon 1.3, with our own scripts for the force constants", "known_error": "In our test of r²SCAN near 300 K on 44 crystals that are bonded in three dimensions, it lay typically 13% above single crystals' measured values and 50% above polycrystals', and one in ten was off by a factor of 2."}, "notes": ["Ge and Si are ordered here on sites with like surroundings, over which a real sample may mix them at random. The conductivity is the ordered model's. Scattering by disorder is left out, so the disordered alloy's may be several times lower, above all where it mixes unlike masses.", "The conductivity is a mean over directions, for the perfect lattice as it is at 0 K, whether or not that survives to this temperature.", "The force constants were fitted to the forces in 86 randomly displaced supercells, with Born charges found by perturbation theory with r²SCAN.", "The strongest bonds set the cubic forces' share, which says little of a loosely held atom.", "The carriers' medians are weighted by the heat that each mode carries, and that of the free path needn't be the product of the other two. These medians follow whichever modes still carry the heat, so more scattering can raise them.", "Branches are counted from the lowest at each wavevector.", "The phonons' mesh has 441 wavevectors, and a listed mode's share of the heat is that of all its equivalent wavevectors together. The modes nearest Γ also stand for the longer waves that the mesh misses, so their shares, and those of the lowest frequencies, depend on the mesh.", "Tunnelling between branches is in the conductivity, and is left out of the shares of the heat and of the medians.", "The grains' walls are taken to scatter every phonon. The values by axis within one grain have the bulk crystal's tunnelling.", "An element's sites are numbered in the order in which the structure lists them.", "Wavevectors q are in the reciprocal axes of the conventional cell.", "The remaining notes are on the crystal's structure and ground state.", "The gap in r²SCAN is typically 20 to 30% too narrow, by our tests."], "values": {"conductivity_W_per_m_K": 27, "conductivity_by_axis_W_per_m_K": {"a": 32, "b": 19, "c": 30}, "isotopically_pure_conductivity_W_per_m_K": 28, "conductivity_in_100_nm_grains_W_per_m_K": 14, "conductivity_by_axis_within_one_100_nm_grain_W_per_m_K": {"a": 18, "b": 9.2, "c": 15}, "frequency_below_which_heat_is_carried_in_100_nm_grains_cm-1": {"50%": 140, "90%": 348}, "percent_of_heat_by_the_lowest_three_branches_in_100_nm_grains": 68, "lattice_thermal_diffusivity_mm2_per_s": 8.2, "isochoric_heat_capacity_MJ_per_m3_K": 3.28, "heat_carriers": {"median_free_path_nm": 92, "median_speed_km_per_s": 4.8, "median_lifetime_ps": 17, "percent_of_heat_capacity_that_carries_half_the_heat": 0.89}, "frequency_below_which_heat_is_carried_cm-1": {"50%": 100, "90%": 255}, "percent_of_heat_by_frequency_cm-1": {"0 to 50": 16, "50 to 100": 33, "100 to 150": 26, "150 to 200": 12, "200 to 250": 3, "250 to 300": 3, "300 to 350": 2, "350 to 400": 1, "over 400": 4}, "percent_of_heat_by_branch": {"1": 33, "2": 28, "3": 21, "4": 3, "5": 1, "6": 1, "7 to 48": 12}, "modes_that_carry_the_most_heat": [{"branch": 1, "at": "q = (0, 0, 1/9)", "equivalent_wavevectors": 2, "frequency_cm-1": 33, "speed_km_per_s": 4.5, "lifetime_ps": 190, "percent_of_heat": 2.5}, {"branch": 2, "at": "q = (0, 0, 1/9)", "equivalent_wavevectors": 2, "frequency_cm-1": 39, "speed_km_per_s": 5.2, "lifetime_ps": 130, "percent_of_heat": 2.5}, {"branch": 2, "at": "q = (0, 1/7, 0)", "equivalent_wavevectors": 2, "frequency_cm-1": 44, "speed_km_per_s": 5.2, "lifetime_ps": 110, "percent_of_heat": 2.3}, {"branch": 3, "at": "q = (1/7, 0, 1/9)", "equivalent_wavevectors": 4, "frequency_cm-1": 91, "speed_km_per_s": 8.6, "lifetime_ps": 25, "percent_of_heat": 2.3}, {"branch": 2, "at": "q = (1/7, 1/7, 1/9)", "equivalent_wavevectors": 8, "frequency_cm-1": 75, "speed_km_per_s": 5.7, "lifetime_ps": 30, "percent_of_heat": 2.3}, {"branch": 1, "at": "q = (1/7, 0, 1/9)", "equivalent_wavevectors": 4, "frequency_cm-1": 50, "speed_km_per_s": 5.1, "lifetime_ps": 69, "percent_of_heat": 2.2}, {"branch": 3, "at": "q = (1/7, 1/7, 1/9)", "equivalent_wavevectors": 8, "frequency_cm-1": 113, "speed_km_per_s": 7.8, "lifetime_ps": 15, "percent_of_heat": 2.1}, {"branch": 3, "at": "q = (1/7, 0, 0)", "equivalent_wavevectors": 2, "frequency_cm-1": 74, "speed_km_per_s": 9.3, "lifetime_ps": 32, "percent_of_heat": 2.0}], "heat_capacity_weighted_anharmonic_linewidth_percent_of_frequency": 0.96, "cubic_forces_at_classical_thermal_displacements_percent_of_harmonic": 18, "four_phonon_percent_of_heat_carrying_phonons_scattering": 4, "tunnelling_percent_of_conductivity": 2}, "structure": {"cell": {"a": 6.137, "b": 5.701, "c": 5.083}, "sites": [["Mg", "4b", 0.2497, 0.1688, 0], ["Ge", "2a", 0, 0.3494, 0.4904], ["Si", "2a", 0, 0.657, 0.99], ["N", "2a", 0, 0.377, 0.1261], ["N", "2a", 0, 0.6393, 0.6487], ["N", "4b", 0.2395, 0.8121, 0.0858]], "relaxed_in": "r²SCAN", "starting_structure": "a calculated one from the Alexandria database"}, "ground_state": {"method": "r²SCAN", "program": "dft", "energy_above_hull_meV_per_atom": 55, "magnetic_order": "none"}, "notes_on_the_results": {"notes": ["The conductivity would be 5% higher without four-phonon scattering, and 1% lower in the relaxation-time approximation.", "Our own correction for the longest sound waves, which phono3py's mesh samples poorly, gives 14% of the conductivity.", "Tunnelling isn't calculated again for the mean values without four-phonon scattering, with one isotope of each element and in grains, but is held at 0.45 W/(m K).", "By the fitted force constants, the lowest optical mode at Γ is 168 cm⁻¹, moving the atoms mostly along a, with 62% of its kinetic energy on Ge, 18% on N (14% on N3) and 12% on Si; and the lowest mode of the waves that double the cell, at q = (0, 1/2, 0), is 74 cm⁻¹, moving the atoms mostly along a, with 40% of its kinetic energy on Ge, 26% on N (14% on N3), 19% on Mg and 14% on Si.", "A separate calculation of its harmonic spectrum, by frozen waves, found no imaginary mode at its own wavevectors."]}, "run_times": {"this_property": ["Drawing of randomly displaced supercells: 3 s on 4 vCPUs (Intel Xeon).", "r²SCAN single point, 60 runs: from 8 s (80 atoms, 4 k-points) to 20 s (80 atoms, 9 k-points) on 16 vCPUs (AMD EPYC), summing to 11 min.", "r²SCAN single point, 30 runs: from 11 s (48 atoms, 4 k-points) to 27 s (80 atoms, 3 k-points) on 4 vCPUs (AMD EPYC), summing to 9.1 min.", "r²SCAN DFPT permittivity and Born charges with their ground state (16 atoms, 54 k-points, further k-points of its own for the field's response): 25 s on 16 vCPUs (AMD EPYC).", "phono3py and FourPhonon, phonon Boltzmann transport with three-phonon scattering and randomly sampled four-phonon processes, after a fit of force constants to given forces (16 atoms, 441 three-phonon q-points): 4.7 min on 16 vCPUs (AMD EPYC).", "Together these used 4.9 vCPU-hours."]}}